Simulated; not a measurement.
{"formula": "LaSc2Te4", "space_group": "Cmcm", "property": "relaxed structure and formation energy", "method": {"name": "r²SCAN+rVV10", "program": "dft"}, "notes": ["A learned potential took the relaxation's first steps, and DFT finished it. No distortion of lower symmetry was looked for, except any that an order of spins or orbitals brings, so the crystal may be unstable against one.", "The values with spin–orbit coupling rest on a further run, with no atom moved. All the others leave it out.", "The hull is built from a list of measured and predicted phases of these elements, in the same method. Most of those were relaxed by a learned potential and then loosely by DFT, which in a few left the potential's cell as it was.", "In our tests the cohesive energies of 22 transition metals missed by 0.4 eV per atom on average, and a compound carries its elements' errors in proportion.", "The states at the Fermi level are averaged over about 0.1 eV.", "A label such as Te1 counts that element's sites, in the structure's order.", "The formation energy is relative to double hcp La, hcp Sc (ferromagnetic in r²SCAN+rVV10, unlike the real metal; the moments lower that metal by about 40 meV per Sc atom) and trigonal Te.", "Our list of phases has no other structure of this formula, so none was compared."], "structure": {"cell": {"a": 4.253, "b": 13.707, "c": 14.364}, "sites": [["La", "4c", 0, 0.1206, 0.25], ["Sc", "8f", 0, 0.371, 0.063], ["Te", "4a", 0, 0, 0], ["Te", "4c", 0, 0.4459, 0.25], ["Te", "8f", 0, 0.2694, 0.6153]], "relaxed_in": "r²SCAN+rVV10", "before_relaxation": {"source": "a calculated one from the Alexandria database", "space_group": "Cmcm", "cell": {"a": 4.272, "b": 13.759, "c": 14.459}, "sites": [["La", "4c", 0, 0.1214, 0.25], ["Sc", "8f", 0, 0.3712, 0.0632], ["Te", "4a", 0, 0, 0], ["Te", "4c", 0, 0.4465, 0.25], ["Te", "8f", 0, 0.2696, 0.6154]]}}, "values": {"formation_energy_eV_per_atom": -1.575, "energy_above_hull_meV_per_atom": 33, "cohesive_energy_eV_per_atom": 4.81, "band_gap_eV": 0.0, "states_at_fermi_level_per_eV_per_atom": 0.47, "unenhanced_sommerfeld_coefficient_mJ_per_K2_per_mol_of_atoms": 1.1, "density_g_per_cm3": 5.86, "volume_Å3_per_atom": 29.91, "magnetic_order": "none", "formation_energy_with_spin_orbit_eV_per_atom": -1.566, "band_gap_with_spin_orbit_eV": 0.0, "states_at_fermi_level_with_spin_orbit_per_eV_per_atom": 0.47, "dimensions_of_bonding": 3, "is_polar": false, "nearest_neighbours_Å": {"Sc–Te": 2.88, "La–Te": 3.2}, "neighbours": {"La": "8 Te (2 at 3.20, 4 at 3.25 and 2 at 3.95 Å) [1 more Te at 4.46 Å]", "Sc": "6 Te at 2.88 to 2.97 Å [ScTe₆ octahedron, angles 85 to 94°]", "Te1": "4 Sc at 2.91 Å and 2 La at 3.95 Å", "Te2": "2 Sc at 2.88 Å (138° apart) and 2 La at 3.20 Å", "Te3": "3 Sc (1 at 2.92 and 2 at 2.97 Å) and 2 La at 3.25 Å"}, "shortest_distances_of_other_pairs_Å": {"Sc–Sc": 3.97}, "lowest_mixture_of_other_formulas": [{"formula": "Sc5Te6", "space_group": "P-3m1", "share_of_atoms": 0.524, "formation_energy_eV_per_atom": -1.443, "structure_is_by_analogy": true}, {"formula": "La3ScTe6", "space_group": "Pnnm", "share_of_atoms": 0.476, "formation_energy_eV_per_atom": -1.788, "structure_is_by_analogy": true}], "energy_above_that_mixture_meV_per_atom": 33}, "notes_on_the_results": {"notes": ["Through its 8 Te, La shares faces with 2 La, edges with 10 Sc, and corners with 2 La and 4 Sc. Through its 6 Te, Sc shares edges with 5 La and 5 Sc, and corners with 2 La and 3 Sc (Sc–Te–Sc 138 to 180°).", "The relaxed crystal is itself among the listed phases, one from Alexandria.", "No lower state came from starting with parallel or opposed spins."], "on_the_method": {"known_error": "On compounds with a large volume per atom in our tests, it missed measured formation enthalpies by 0.06 eV per atom and volumes by 1.7% on average. Its competing phases and elements may have used any of our builds. Put on one zero, their energies agreed within 0.13 meV per atom in nine of ten, but about one magnetic run in fifty ended in another state."}}, "run_times": {"relaxation_and_ground_state": ["The learned potential PET-MAD, first guess at the structure, which DFT may not use (14 atoms): 16 s on 4 vCPUs (AMD EPYC).", "r²SCAN+rVV10 single point, 3 runs (14 atoms): from 16 s (80 k-points, light settings) to 28 s (24 k-points, spin-polarised) on 4 vCPUs (AMD EPYC), summing to 60 s.", "r²SCAN+rVV10 single point, 9 runs: from 12 s (14 atoms, 80 k-points, spin-polarised, light settings) to 26 s (28 atoms, 48 k-points, spin-polarised, light settings) on 16 vCPUs (AMD EPYC), summing to 2.4 min.", "r²SCAN+rVV10 relaxation (14 atoms, 96 k-points, 5 steps): 15 s on 16 vCPUs (AMD EPYC).", "r²SCAN+rVV10 single point with band energies (14 atoms, 108 k-points, bands at 130 k-points): 42 s on 16 vCPUs (Intel Xeon).", "r²SCAN+rVV10 single point with density of states (14 atoms, 54 k-points, 432-point k-mesh for the density of states): 16 s on 16 vCPUs (AMD EPYC).", "r²SCAN+rVV10+SOC single point with density of states (14 atoms, 54 k-points, 432-point k-mesh for the density of states): 72 s on 16 vCPUs (AMD EPYC).", "Together these used 82 vCPU-minutes."]}}